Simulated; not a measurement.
{"formula": "LiGaTe2", "space_group": "I-42d", "property": "relaxed structure and ground state", "method": {"name": "r²SCAN", "program": "VASP 6.6.1", "in_general": "The crystal is relaxed with density functional theory in VASP, a plane-wave PAW code, using r²SCAN, a meta-GGA functional, with spin. DFT starts from a learned potential's guess (PET-MAD or PET-OMat) where that lies near the starting structure, and from the starting structure too where the guess goes far. A few collinear magnetic orders are tried wherever a moment survives, and the relaxation keeps the starting symmetry unless such an order lowers it. All this is at 0 K, for perfectly ordered crystals, without zero-point energy, spin–orbit coupling, a Hubbard U or long-range dispersion forces. VASP gives the energies, forces and stresses, and our own optimiser moves the atoms and the cell, with the stress corrected for the finite cutoff.", "caveats": ["Spin–orbit coupling, which is left out, may narrow this gap. In our tests on 257 tellurides, pooled over methods from PBE and r²SCAN to hybrids and G₀W₀, it took 0.2 eV off the gap in the median, and up to 0.6."]}, "structure": {"cell": {"a": 6.378, "c": 11.854}, "sites": [["Li", "4a", 0, 0, 0], ["Ga", "4b", 0, 0, 0.5], ["Te", "8d", 0.2674, 0.25, 0.125]], "relaxed_in": "r²SCAN", "starting_structure": "a calculated one from the Materials Project", "before_relaxation": {"space_group": "I-42d", "cell": {"a": 6.357, "c": 11.859}, "sites": [["Li", "4a", 0, 0, 0], ["Ga", "4b", 0, 0, 0.5], ["Te", "8d", 0.2661, 0.25, 0.125]]}}, "values": {"volume_Å3_per_atom": 30.14, "density_g_per_cm3": 4.57, "formation_energy_eV_per_atom": -0.744, "cohesive_energy_eV_per_atom": 2.98, "band_gap_eV": 2.06, "least_direct_gap_eV": 2.15, "magnetic_order": "none"}, "notes_on_the_results": {"notes": ["Relaxed LiGaTe₂: space group I-42d, 8 atoms in the primitive cell, 30.14 Å³ per atom, 4.57 g/cm³", "Neighbours: Li has 4 Te at 2.77 Å [LiTe₄ tetrahedron, angles 107 to 115°]. Ga has 4 Te at 2.63 Å [GaTe₄ tetrahedron]. Te has 2 Ga at 2.63 Å and 2 Li at 2.77 Å.", "Formation energy: −0.744 eV per atom, from bcc Li (space group Im-3m), α-Ga (space group Cmce) and trigonal Te (space group P3_121).", "Magnetism: no moments survive from a start with parallel spins.", "Band gap (r²SCAN): 2.06 eV, indirect, from Γ to a point near k = (0, 0, 0.93). The least direct gap is 2.15 eV, at Γ. Spin–orbit coupling, which is left out, may narrow this gap. In our tests on 257 tellurides, pooled over methods from PBE and r²SCAN to hybrids and G₀W₀, it took 0.2 eV off the gap in the median, and up to 0.6. Here k is in the reciprocal axes of the conventional cell."]}, "run_times": {"this_calculation": ["VASP, r²SCAN single point, 2 runs (8 atoms): 1.8 min (3×3×3 k-mesh, spin-polarised, light settings) and 6.2 min (5×5×5 k-mesh) on 4 vCPUs.", "The learned potential PET-OMat, finite-difference Hessian to precondition DFT's relaxation (8 atoms): 14 s on 4 vCPUs (Intel Xeon).", "VASP, r²SCAN relaxation (8 atoms, 3×3×3 k-mesh, 3 steps): 3.2 min on 16 vCPUs (AMD EPYC).", "VASP, r²SCAN single point with band energies (8 atoms, 36 k-points, bands at 81 k-points): 13 min on 4 vCPUs (AMD EPYC).", "Together these used 2.2 vCPU-hours."]}}